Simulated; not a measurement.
{"formula": "Cs2KPaS4", "space_group": "P2/m", "property": "effective masses", "method": {"name": "r²SCAN+rVV10 without spin–orbit coupling or phonons, as the bare bands' conductivity masses, averaged over each edge's carriers at 300 K", "program": "The DFT code and BoltzTraP2 26.3.1"}, "notes": ["A carrier's mass is the harmonic mean over directions.", "The distance to the next band is the least at one k-point, among the states within 0.1 eV of the edge.", "Values are capped at 50 mₑ. A heavier mass is only rough, and the interpolation's noise can make it far too light.", "In reality an actinide's 5f bands are much changed by spin–orbit coupling and by correlation, which are left out, so the figures for any edge that is made of them are only a rough guide.", "Coordinates of k are in the reciprocal axes of the conventional cell.", "The remaining notes are on the crystal's structure and ground state.", "Few compounds of Pa have been made, so a missing competing phase is likelier than usual.", "The gap in r²SCAN+rVV10 is typically 20 to 30% too narrow, by our tests.", "With spin–orbit coupling a gap in r²SCAN+rVV10 is usually too narrow, so it needn't be nearer the real one than the gap without."], "caution": "Some of these results are doubtful; see the notes after them.", "structure": {"cell": {"a": 7.636, "b": 4.221, "c": 8.289, "beta": 107.1}, "sites": [["Cs", "1a", 0, 0, 0], ["Cs", "1e", 0.5, 0.5, 0], ["K", "1f", 0, 0.5, 0.5], ["Pa", "1g", 0.5, 0, 0.5], ["S", "2m", 0.2877, 0, 0.6868], ["S", "2n", 0.3057, 0.5, 0.3176]], "relaxed_in": "r²SCAN+rVV10", "starting_structure": "a calculated one from the Alexandria database"}, "values": {"electron_mass_mₑ": 6.8, "electron_masses_by_direction_mₑ": {"along b": 2.8, "along [101]": 12, "at 6° from [10−1]": "over 50"}, "electron_density_of_states_mass_mₑ": 12, "effective_density_of_conduction_states_at_300_K_per_cm3": 1.1e+21, "conduction_bottom_at": "zone-boundary point k = (0.5, 0.5, 0)", "distance_to_the_next_conduction_band_eV": 0.0, "hole_mass_mₑ": 1.4, "hole_masses_by_direction_mₑ": {"along b": 1.1, "at 6° from c": 1.2, "at 6° from the normal to the bc plane": 2.4}, "hole_density_of_states_mass_mₑ": 1.4, "effective_density_of_valence_states_at_300_K_per_cm3": 4e+19, "valence_top_at": "zone-boundary point k = (0.5, 0, −0.5)", "distance_to_the_next_valence_band_eV": 0.28}, "ground_state": {"method": "r²SCAN+rVV10", "program": "dft", "energy_above_hull_meV_per_atom": 0, "magnetic_order": "none"}, "notes_on_the_results": {"notes": ["Electrons, whose edge lies at the zone-boundary point k = (0.5, 0.5, 0): 2.80 mₑ along b, 12.0 along [101] and 450 at 6° from [10−1], with a harmonic mean of 6.78. Their density-of-states mass, with all bands and valleys, is 12.4 mₑ. Two bands meet at the edge, to within 5 meV."], "on_the_method": {"known_error": "We have no test on bands as narrow as its electrons', whose masses depend strongly on the functional, and whose real carriers often hop as small polarons."}}, "run_times": {"this_property": ["r²SCAN+rVV10 single point with band energies (8 atoms, 36 k-points, bands at 64 k-points): 31 s on 4 vCPUs (Intel Xeon).", "r²SCAN+rVV10 single point with band energies, 4 runs (8 atoms, 36 k-points): from 13 s (bands at 261 k-points) to 30 s (bands at 320 k-points) on 16 vCPUs (Intel Xeon), summing to 77 s.", "BoltzTraP2, band interpolation and Boltzmann transport (8 atoms, 6 bands, 575 irreducible k-points): 9 s on 4 vCPUs (AMD EPYC).", "Together these used 23 vCPU-minutes."]}}